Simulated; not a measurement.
{"formula": "CuZn2AlSe4", "space_group": "I-42m", "property": "point defect", "of": {"defect": "Se vacancy"}, "method": {"name": "r²SCAN supercell at one k-point, searched from several starting structures in PBEsol, corrected for its size, and set against HSE06's band edges", "program": "VASP 6.6.1, with our DFT code for the band edges and the permittivity, and pydefect 0.10.1 for the correction", "known_error": "Seven anion vacancies' levels were 0.6 eV from measured ones on average; formation energies were 0.5 eV off for Schottky and Frenkel pairs, nearly all in halides, and a like calculation of neutral oxygen vacancies was 0.8 eV off."}, "notes": ["The remaining notes are on the crystal's structure and ground state.", "r²SCAN puts Cu's and Ag's filled d levels too high, so such a compound's gap is typically 0.6 to 1.1 eV too narrow, and can close."], "caution": "Some of these results are doubtful; see the notes after them.", "values": {"host_band_gap_eV": 2.24, "stable_charges": [2, 0, -1, -2], "transition_levels": [{"charges": "+2/0", "above_valence_band_eV": 0.76, "below_conduction_band_eV": 1.48}, {"charges": "0/-1", "above_valence_band_eV": 1.76, "below_conduction_band_eV": 0.48}, {"charges": "-1/-2", "above_valence_band_eV": 2.19, "below_conduction_band_eV": 0.05}], "formation_energy_with_fermi_level_at_valence_band_top_eV": {"+2": 1.34, "+1": 2.9, "0": 2.87, "-1": 4.63, "-2": 6.81}, "formation_energy_with_fermi_level_in_mid_gap_eV": 2.87, "growth_for_these_energies": {"favours_the_defect": "most", "chemical_potentials_from_elements_at_0_K_eV": {"Se": -0.79}, "in_equilibrium_with": ["elemental Cu", "solid ZnSe from the Materials Project", "solid ZnAl₂Se₄ from the Materials Project"]}, "opposite_growth": {"chemical_potentials_from_elements_at_0_K_eV": {"Se": -0.06}, "in_equilibrium_with": ["solid ZnSe from the Materials Project", "solid ZnAl₂Se₄ from the Materials Project", "solid Cu₂AlSe₃ from OQMD"], "adds_to_formation_energy_eV": 0.73}, "unpaired_electrons": {"+2": 0, "0": 0, "-1": 1, "-2": 0}, "capture_of_a_carrier": {"charge_before": -1, "captures": "hole", "zero_phonon_line_eV": 1.76, "relaxation_energy_eV": 0.41, "mean_phonon_energy_meV": 19, "huang_rhys_factor": 21.2, "classical_barrier_to_nonradiative_capture_eV": 1.12, "emission_peak_if_radiative_eV": 1.35, "emission_width_at_300_K_eV": 0.35}}, "structure": {"cell": {"a": 5.633, "c": 11.182}, "sites": [["Cu", "2a", 0, 0, 0], ["Zn", "4d", 0, 0.5, 0.25], ["Al", "2b", 0, 0, 0.5], ["Se", "8i", 0.2485, 0.2485, 0.3781]], "relaxed_in": "r²SCAN", "starting_structure": "a calculated one, made by putting other elements into a structure from the Materials Project or the Crystallography Open Database and relaxing it with the learned potential PET-OMat"}, "ground_state": {"method": "r²SCAN", "program": "our DFT code", "energy_above_hull_meV_per_atom": 0, "magnetic_order": "none"}, "notes_on_the_results": {"notes": ["Charges from +2 to −4 were calculated, in a supercell of 48 atoms whose images lie 10.5 Å apart. There, at one mean-value k-point, away from Γ, VASP relaxed 20 defect structures with PBEsol, and then, with r²SCAN, the best at each charge that the defect held. A relaxation stops, often at its first step in the second functional, once it is predicted to gain under 4 meV more in the first or 8 meV in the second, and that gain is counted. One that runs out of steps may have up to 50 meV left. The size correction (after Kumagai and Oba) uses a static permittivity of 9.3.", "Aligned by the mean electrostatic potential, HSE06's valence-band top lies 0.62 eV below r²SCAN's, and its conduction-band bottom 0.15 eV above r²SCAN's, whose gap is 1.47 eV with the supercell's settings. Unless it is said below, a deep level stays put while those edges move, so its depth changes by that edge's shift.", "The level (+2/0) takes more than one electron at once (negative U), and there the charge +1 lies 0.79 eV higher.", "At a charge of +2, its nearest Al (at first 2.40 Å away) moves about 0.75 Å outwards, its nearest Cu (at first 2.42 Å away) moves about 0.6 Å outwards, and its 2 nearest Zn (at first 2.45 Å away) move about 0.65 Å outwards. At a charge of 0, one Cu atom nearby moves 1.3 Å towards the site, and then has 1 Al at 2.61 Å, 2 Zn at 2.69 Å and 3 Se at 2.86 to 3.07 Å. At a charge of −1, with one unpaired electron and 49% of the atoms' spin on one Cu, one Al and one Zn, one Cu atom nearby moves 1.5 Å towards the site, and then has 1 Al at 2.46 Å, 2 Zn at 2.54 Å and 2 Se at 2.93 Å. At a charge of −2, one Zn atom nearby moves 1.7 Å towards the site, and then has 1 Al at 2.47 Å, 1 Cu at 2.52 Å, 1 Zn at 2.60 Å and 1 Se at 2.91 Å, while one other Zn atom moves 1.3 Å.", "At a charge of −1 the defect can capture a hole from the valence-band top, which frees 1.76 eV. The atoms then move, by 5.5 amu^½ Å in mass-weighted distance, and give 0.41 eV to phonons, so the emission peaks at 1.35 eV. Of that relaxation, 0.07 eV is the correction for the cell's size, mostly for the ions' polarisation beyond it. The motion and its forces are only those within the cell. By the forces that set off that motion, the phonons' mean energy is 19 meV, and so the Huang–Rhys factor is 21. That makes the band 0.21 eV wide at half its height in the cold, and 0.35 eV at 300 K. The two states' parabolas cross 1.1 eV up, which is the classical barrier to capture without light. Any error in HSE06's gap passes into these energies. Stiff modes rule the phonons' mean energy, so the Huang–Rhys factor is a lower bound. In our tests in GaN, this method's emission peaks were 0.15 to 0.9 eV too low.", "That near the conduction-band bottom, and at so high a charge, (−1/−2) may not lie in the gap at all, given the error of the correction for the cell's size.", "These further numbers aren't settled. At a charge of +1 the search for a trapped electron found one that is bound by 0.78 eV, but only 21% of it lies on its leading atom. The distortion that traps the electron costs 0.40 eV, so that its light would peak at 1.06 eV.", "With the Fermi level at the valence-band top, the formation energy is 10.18 eV at a charge of −3 and 13.69 eV at −4. By these runs those charges are never stable, and in a larger cell the defect may not keep them.", "The level (−1/−2) lies inside r²SCAN's own conduction band, and would leave the gap if it moved with that edge to HSE06's. Only the nearest neighbours are listed, so longer bonds may be left out."]}, "run_times": {"this_property": ["Our DFT code, r²SCAN single point (8 atoms, 75 k-points): 11 s on 4 vCPUs (AMD EPYC).", "Our DFT code, HSE06 single point (8 atoms, 75 k-points): 30 s on 16 vCPUs (AMD EPYC).", "Our DFT code, r²SCAN single point with band energies (8 atoms, 5×5×5 k-mesh, bands at 4 k-points): 12 s on 4 vCPUs (AMD EPYC).", "Our DFT code, r²SCAN DFPT Γ-point phonons, permittivity and Born charges with their ground state (8 atoms, 147 k-points, further k-points of its own for the field's response): 46 s on 16 vCPUs (AMD EPYC).", "pydefect, finite-size charge corrections, 27 runs: 2 to 3 s each on 4 vCPUs, summing to 63 s.", "Its runs, timed or not, include those on the perfect crystal, and any on an element, but not those behind its hull of competing phases."]}}